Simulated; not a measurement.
{"formula": "GaGeTe", "space_group": "R-3m", "property": "point defect", "of": {"defect": "Te vacancy"}, "method": {"name": "HSE06 supercell at one k-point, with the atoms held where r²SCAN+rVV10 left them after a search in PBEsol, and corrected for its size", "program": "VASP 6.6.1, with our DFT code for the band gap and the permittivities, and pydefect 0.10.1 for the correction", "known_error": "Seven anion vacancies' levels were 0.5 eV from measured ones on average."}, "notes": ["The remaining notes are on the crystal's structure and ground state.", "Without spin–orbit coupling, a narrow gap in r²SCAN+rVV10 of a compound of Sb, Te, Hg or Tl can be too wide as well as too narrow."], "caution": "Some of these results are doubtful; see the notes after them.", "values": {"host_band_gap_eV": 0.9, "stable_charges": [0, -2], "further_charges_may_be_stable": true, "transition_levels": [{"charges": "0/-2", "above_valence_band_eV": 0.62, "below_conduction_band_eV": 0.28}]}, "structure": {"cell": {"a": 4.05, "c": 35.078}, "sites": [["Ga", "6c", 0, 0, 0.2472], ["Ge", "6c", 0, 0, 0.178], ["Te", "6c", 0, 0, 0.3835]], "relaxed_in": "r²SCAN+rVV10", "starting_structure": "a calculated one from the Materials Project"}, "ground_state": {"method": "r²SCAN+rVV10", "program": "our DFT code", "energy_above_hull_meV_per_atom": 0, "magnetic_order": "none"}, "notes_on_the_results": {"notes": ["Charges from +2 to −4 were calculated, in a supercell of 48 atoms whose images lie 10.7 Å apart. There, at one mean-value k-point, away from Γ, VASP relaxed 21 defect structures with PBEsol, and then, with r²SCAN+rVV10, the best at each charge that the defect held. A relaxation stops, often at its first step in the second functional, once it is predicted to gain under 4 meV more in the first or 8 meV in the second, and that gain is counted. One that runs out of steps may have up to 50 meV left. The size correction (after Kumagai and Oba) uses a static permittivity of 8.3 to 12.7 by axis, from our DFT code's perturbation theory with r²SCAN. That functional gives this crystal a direct gap of only 0.55 eV, so the permittivity is a rough one, from a coarse k-mesh that avoids the points of high symmetry.", "VASP then ran HSE06 on four of the defect's structures and on the perfect cell, with the atoms held. Those are the states that were stable in r²SCAN or might become so, and the hybrid hasn't tested any other charge. The valence-band top is the perfect cell's highest level, moved by r²SCAN's step from its k-point to the true top, and the gap of 0.9 eV is HSE06's by our DFT code. These values leave out spin–orbit coupling, which narrows the ground state's gap by 0.07 eV.", "As the Fermi level rises through the gap, the defect's charge goes from 0 to −2. (0/−2) lies 0.62 eV above the valence-band top and 0.28 eV below the conduction-band bottom. It takes more than one electron at once, but there the charge −1 lies 0.02 eV higher, so near that a negative U isn't shown. No positive state was found to be stable in the gap.", "Counting from the valence-band top, the study from r²SCAN+rVV10's energies, in the same gap, has (0/−1) at 0.47 eV; (−1/−2) at 0.53 eV.", "At a charge of 0, its 3 nearest Ga (at first 2.66 Å away) move by up to 0.3 Å outwards and 0.5 Å inwards. At a charge of −2, its 3 nearest Ga (at first 2.66 Å away) move about 0.5 Å inwards.", "That near the conduction-band bottom, and at so high a charge, (0/−2) may not lie in the gap at all, given the error of the correction for the cell's size."]}, "run_times": {"this_property": ["Our DFT code, r²SCAN single point, 2 runs (6 atoms): 6 s (64 k-points) and 7 s (338 k-points) on 4 vCPUs (AMD EPYC).", "Our DFT code, r²SCAN single point with band energies, 3 runs (6 atoms): from 7 s (98 k-points, bands at 4 k-points) to 13 s (169 k-points, bands at 88 k-points) on 4 vCPUs (AMD EPYC), summing to 29 s.", "Our DFT code, HSE06 single point with band energies (6 atoms, 100 k-points, bands at 2 k-points): 15 min on 16 vCPUs (AMD EPYC).", "Our DFT code, r²SCAN DFPT permittivity and Born charges with their ground state (6 atoms, 64 k-points): 5.6 min on 4 vCPUs (AMD EPYC).", "Our DFT code, r²SCAN DFPT Γ-point phonons with their ground state (6 atoms, 64 k-points): 9.0 min on 4 vCPUs (AMD EPYC).", "pydefect, finite-size charge corrections, 26 runs: 2 to 3 s each on 4 vCPUs, summing to 65 s.", "Its runs, timed or not, include those on the perfect crystal, and the semilocal search for the defect's structures."]}}